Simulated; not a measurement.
{"conductor": "MoP (WC type)", "space_group": "P-6m2 (187)", "shape": "a free-standing (0001) film with both faces ending in Mo", "atoms_in_the_bare_cut's_repeat": "Mo10P9", "nominal_thickness_nm_at_r²SCAN's_lattice": 3.02, "series": ["The (0001) films of MoP (WC type) with both faces ending in Mo", "Conductors' bare films of about 3 nm in thickness"], "about": "The ballistic conductance counts the channels that are open along the current, with the atoms at rest. It's the most that this perfect periodic structure could pass, with ideal contacts, and isn't a resistivity: a real line conducts far less once it's longer than a mean free path, and roughness can scatter its surface's states most.", "method": "Plane-wave PAW DFT in VASP, in r²SCAN, PBEsol, RPBE and PBEsol+SOC, at 450 eV, with the datasets P and Mo_pv, about 15 Å of vacuum and no dipole correction. The structure is r²SCAN's, and in PBEsol and RPBE it's scaled evenly to that method's own bulk volume, without being relaxed again. PBEsol+SOC adds spin–orbit coupling to PBEsol's converged potential, without further self-consistency. The self-consistent run, which gives the work function, has a Gaussian smearing of 0.06 eV, and k-points that span 60 Å or more. In its fixed potential we took the bands and their slopes at 548 k-points in r²SCAN, on a mesh that is 2 times as fine near the Fermi level. Our own script then continued each level linearly across its cell of that mesh, found the chemical potential at 300 K, and averaged the number of open channels over the electrons' energies. The bulk's values are calculated likewise, along the same direction. The nominal thickness is that of a layer that holds the conductor's atoms at the bulk's mean volume for an atom. The excess energy is at 0 K, over as much of the bulk crystal as its atoms make, with the rest as Mo metal. That is a lower bound, as the conductor may form a richer compound before it can stand beside that element. 1 fΩ m² is 10⁻¹⁵ Ω m², and one quantum is 77.5 µS.", "structure_found_by": "It's a flat cut through the crystal. It keeps r²SCAN's bulk lattice along its plane, in the shortest repeat. PBEsol relaxed all its atoms, both as cut and from a shaken start with no symmetry. The shaken one ended no lower, to within 7 meV, so r²SCAN then relaxed the other. Longer repeats and other packings weren't searched, so it needn't be the lowest form, and a real film might reconstruct or break up. r²SCAN's relaxation has 0.1 eV of smearing, and k-points that span 40 Å or more. With those it also tried a start with parallel moments and one with mixed signs. No moment of 0.1 μB stayed that lowers the cell by 3 meV, so the final runs start with no spin.", "tests": "Our sums gave free electrons' exact conductance within 1% in one, two and three dimensions, but they can miscount at a node or a small gap, usually upwards, unless the mesh there is very fine. Several metals' bulk conductances are within about 1% of those that a second code, our DFT code, gave by another method, and CoSi's and CuAl2's within 3%. A finer mesh moved most tested bulks' by at most about 1%. In seven films, of Cu, Ru, Mo, NiAl, MoP, CoSi and NbAs, a cutoff of 600 eV, 5 Å more vacuum, denser k-points or a finer mesh for the bands moved r²SCAN's conductance by at most 1.1%, its excess energy by 0.4% and its work function by 0.03 eV (0.7%). ", "lab_check": "The conductance hasn't been checked against measurements. The work functions missed our check, on 24 clean faces of ten elements, in films of 1.5 nm or more, against Derry, Kern and Worth's recommended values (as arXiv:1902.07811 quotes them). On average r²SCAN's were 0.28 eV (5.9%) off, PBEsol's 0.20 eV (4.2%) and RPBE's 0.41 eV (8.7%), mostly too low, where our mark was 5%. Their changes between faces were 38 to 43% off, against a mark of 35%, though about 89% had the right sign.", "results": {"r²SCAN": {"ballistic_conductance_along": {"[11-20]": {"in_quanta_of_2e2_over_h_per_nm_of_width": 22.0, "per_area_of_the_cross_section_per_fOhm_m2": 0.563, "the_bulk's_per_fOhm_m2": 0.6, "over_the_bulk's": 0.939, "quanta_with_the_chemical_potential_shifted_by_eV": {"-0.2": 21.8, "-0.1": 22.7, "+0.1": 20.2, "+0.2": 20.1}, "conductivity_over_the_bulk's_if_all_states_had_one_lifetime": 0.665}, "[1-100]": {"in_quanta_of_2e2_over_h_per_nm_of_width": 22.2, "per_area_of_the_cross_section_per_fOhm_m2": 0.57, "the_bulk's_per_fOhm_m2": 0.593, "over_the_bulk's": 0.961, "quanta_with_the_chemical_potential_shifted_by_eV": {"-0.2": 22.2, "-0.1": 23.1, "+0.1": 20.4, "+0.2": 20.3}, "conductivity_over_the_bulk's_if_all_states_had_one_lifetime": 0.665}}, "density_of_states_at_the_chemical_potential_per_eV_and_atom_of_the_conductor": 0.499, "the_bulk's_density_of_states": 0.369, "work_function_eV": 4.12, "excess_energy_eV_per_atom": 0.198, "excess_energy_per_nominal_surface_J_m2": 3.33}, "PBEsol": {"lengths_scaled_by": 0.993, "ballistic_conductance_along": {"[11-20]": {"in_quanta_of_2e2_over_h_per_nm_of_width": 23.8, "per_area_of_the_cross_section_per_fOhm_m2": 0.613, "the_bulk's_per_fOhm_m2": 0.628, "over_the_bulk's": 0.977, "quanta_with_the_chemical_potential_shifted_by_eV": {"-0.2": 23.2, "-0.1": 23.7, "+0.1": 22.1, "+0.2": 21.2}, "conductivity_over_the_bulk's_if_all_states_had_one_lifetime": 0.68}, "[1-100]": {"in_quanta_of_2e2_over_h_per_nm_of_width": 24.0, "per_area_of_the_cross_section_per_fOhm_m2": 0.621, "the_bulk's_per_fOhm_m2": 0.62, "over_the_bulk's": 1.0, "quanta_with_the_chemical_potential_shifted_by_eV": {"-0.2": 23.5, "-0.1": 24.1, "+0.1": 22.3, "+0.2": 21.3}, "conductivity_over_the_bulk's_if_all_states_had_one_lifetime": 0.68}}, "density_of_states_at_the_chemical_potential_per_eV_and_atom_of_the_conductor": 0.545, "the_bulk's_density_of_states": 0.384, "work_function_eV": 4.17, "excess_energy_eV_per_atom": 0.205, "excess_energy_per_nominal_surface_J_m2": 3.49}, "RPBE": {"lengths_scaled_by": 1.0061, "ballistic_conductance_along": {"[11-20]": {"in_quanta_of_2e2_over_h_per_nm_of_width": 23.1, "per_area_of_the_cross_section_per_fOhm_m2": 0.588, "the_bulk's_per_fOhm_m2": 0.604, "over_the_bulk's": 0.974, "quanta_with_the_chemical_potential_shifted_by_eV": {"-0.2": 22.7, "-0.1": 23.1, "+0.1": 21.2, "+0.2": 20.8}, "conductivity_over_the_bulk's_if_all_states_had_one_lifetime": 0.684}, "[1-100]": {"in_quanta_of_2e2_over_h_per_nm_of_width": 23.4, "per_area_of_the_cross_section_per_fOhm_m2": 0.595, "the_bulk's_per_fOhm_m2": 0.597, "over_the_bulk's": 0.997, "quanta_with_the_chemical_potential_shifted_by_eV": {"-0.2": 23.1, "-0.1": 23.4, "+0.1": 21.4, "+0.2": 21.0}, "conductivity_over_the_bulk's_if_all_states_had_one_lifetime": 0.684}}, "density_of_states_at_the_chemical_potential_per_eV_and_atom_of_the_conductor": 0.568, "the_bulk's_density_of_states": 0.408, "work_function_eV": 3.92, "excess_energy_eV_per_atom": 0.176, "excess_energy_per_nominal_surface_J_m2": 2.92}, "PBEsol+SOC": {"lengths_scaled_by": 0.993, "ballistic_conductance_along": {"[11-20]": {"in_quanta_of_2e2_over_h_per_nm_of_width": 23.4, "per_area_of_the_cross_section_per_fOhm_m2": 0.605, "the_bulk's_per_fOhm_m2": 0.627, "over_the_bulk's": 0.964, "quanta_with_the_chemical_potential_shifted_by_eV": {"-0.2": 23.1, "-0.1": 23.7, "+0.1": 21.9, "+0.2": 21.3}, "conductivity_over_the_bulk's_if_all_states_had_one_lifetime": 0.672}, "[1-100]": {"in_quanta_of_2e2_over_h_per_nm_of_width": 23.6, "per_area_of_the_cross_section_per_fOhm_m2": 0.611, "the_bulk's_per_fOhm_m2": 0.619, "over_the_bulk's": 0.986, "quanta_with_the_chemical_potential_shifted_by_eV": {"-0.2": 23.4, "-0.1": 24.0, "+0.1": 22.1, "+0.2": 21.4}, "conductivity_over_the_bulk's_if_all_states_had_one_lifetime": 0.672}}, "density_of_states_at_the_chemical_potential_per_eV_and_atom_of_the_conductor": 0.536, "the_bulk's_density_of_states": 0.385}}, "agreement_on_the_conductance_per_area": {"[11-20]": {"range_across_methods_as_percent_of_their_mean": 8, "it_is": "within 3% of the bulk's in at least one method"}, "[1-100]": {"range_across_methods_as_percent_of_their_mean": 8, "it_is": "within 3% of the bulk's in at least one method"}}, "inside_the_film": {"about": "In r²SCAN. The shares of the conductance along [11-20] weigh each state by its projections on the atoms' spheres, which favour d orbitals.", "layers": 19, "spacings_of_the_top_layers_in_the_bulk_and_here_A": [[1.59, 1.392], [1.59, 1.686], [1.59, 1.575]], "percent_of_the_conductance_by_layer_from_the_top": [["Mo", 10.9], ["P", 0.4], ["Mo", 12.1], ["P", 0.6], ["Mo", 8.7], ["P", 0.6], ["Mo", 8.1], ["P", 0.5], ["Mo", 7.9], ["P", 0.5], ["Mo", 7.9], ["P", 0.5], ["Mo", 8.1], ["P", 0.6], ["Mo", 8.7], ["P", 0.6], ["Mo", 12.1], ["P", 0.4], ["Mo", 10.9]], "surface_states": {"about": "States with over three quarters of their weight within 5 Å of the outermost atoms. We haven't tested which of them are topological.", "percent_of_the_conductance": 17, "percent_of_the_atoms_that_lie_there": 42}}, "structure_in_r²SCAN": {"repeat_A": [[3.2359, 0.0, 0.0], [1.618, 2.8024, 0.0]], "currents'_directions": {"[11-20]": [1.0, 0.0, 0.0], "[1-100]": [0.0, -1.0, 0.0]}, "atoms_A": [["Mo", 0.0, 0.0, 7.575], ["P", 1.618, 0.934, 8.967], ["Mo", 0.0, 0.0, 10.653], ["P", 1.618, 0.934, 12.227], ["Mo", 0.0, 0.0, 13.84], ["P", 1.618, 0.934, 15.433], ["Mo", 0.0, 0.0, 17.026], ["P", 1.618, 0.934, 18.621], ["Mo", 0.0, 0.0, 20.21], ["P", 1.618, 0.934, 21.8], ["Mo", 0.0, 0.0, 23.39], ["P", 1.618, 0.934, 24.979], ["Mo", 0.0, 0.0, 26.574], ["P", 1.618, 0.934, 28.167], ["Mo", 0.0, 0.0, 29.76], ["P", 1.618, 0.934, 31.373], ["Mo", 0.0, 0.0, 32.947], ["P", 1.618, 0.934, 34.633], ["Mo", 0.0, 0.0, 36.025]]}, "run_times": ["r²SCAN relaxation of a bulk crystal, in VASP, 4 runs (1 to 2 atoms): 13 to 80 s each on 16 vCPUs (AMD EPYC).", "r²SCAN bands of a bulk crystal, in VASP (2 atoms): 307 s on 16 vCPUs (AMD EPYC).", "PBEsol relaxation of a bulk crystal, in VASP, 4 runs (1 to 2 atoms): 6 to 25 s each on 16 vCPUs (AMD EPYC).", "PBEsol bands of a bulk crystal, in VASP (2 atoms): 85 s on 16 vCPUs (Intel Xeon).", "RPBE relaxation of a bulk crystal, in VASP, 4 runs (1 to 2 atoms): 9 to 28 s each on 16 vCPUs (AMD EPYC).", "RPBE bands of a bulk crystal, in VASP (2 atoms): 112 s on 16 vCPUs (AMD EPYC).", "PBEsol bands with spin–orbit coupling of a bulk crystal, in VASP (2 atoms): 344 s on 16 vCPUs (AMD EPYC).", "PBEsol relaxation of a film, in VASP, 2 runs (19 atoms): 820 to 2,062 s each on 16 vCPUs (Intel Xeon).", "r²SCAN relaxation of a film, in VASP (19 atoms): 3,074 s on 16 vCPUs (AMD EPYC).", "r²SCAN single point of a film, in VASP, 2 runs (19 atoms): 1,459 to 2,418 s each on 16 vCPUs (Intel Xeon).", "r²SCAN bands of a film, in VASP (19 atoms): 7,415 s on 16 vCPUs (Intel Xeon).", "r²SCAN single point of a bulk crystal, in VASP, 2 runs (1 to 2 atoms): 17 to 59 s each on 16 vCPUs (AMD EPYC, Intel Xeon).", "PBEsol bands of a film, in VASP (19 atoms): 3,132 s on 16 vCPUs (AMD EPYC).", "PBEsol single point of a bulk crystal, in VASP, 2 runs (1 to 2 atoms): 12 to 16 s each on 16 vCPUs (AMD EPYC, Intel Xeon).", "RPBE bands of a film, in VASP (19 atoms): 3,250 s on 16 vCPUs (AMD EPYC).", "RPBE single point of a bulk crystal, in VASP, 2 runs (1 to 2 atoms): 9 to 16 s each on 16 vCPUs (AMD EPYC).", "PBEsol bands with spin–orbit coupling of a film, in VASP (19 atoms): 17,194 s on 16 vCPUs (AMD EPYC)."]}